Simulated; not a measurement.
{"formula": "La2YRh9", "space_group": "R-3m", "property": "optical response and colour of a metal", "method": {"name": "r²SCAN", "program": "dft", "known_error": "In our tests on 21 metals, its reflectance near 633 nm missed the measured one by 4 percentage points in the median, but by 19 to 28 in copper, TiN and AuAl₂, and in an earlier test by 38 in VN."}, "notes": ["The spectrum is that of independent particles, without local fields or spin–orbit coupling. The free electrons' damping isn't calculated, but taken as 0.1 eV. The transitions between bands are smeared by 0.1 eV, and their lifetimes, which would smooth peaks and dips, are left out.", "A reflectance is a flat surface's at normal incidence, and the colour is that of its mirror reflection in daylight. They and ε are means over polarisations. The film is free-standing and has that mean ε, and the sunlight is AM1.5G. The sphere is far smaller than the wavelength, and a value for a range is a mean over photon energy.", "r²SCAN misplaces the f levels of La, so the transitions from or to them are unreliable.", "The lowest plasmon is taken as the first energy at which ε₁ rises through zero with an ε₂ under 2, or under 5 if that zero is sharp. The strongest peak of energy loss can lie far higher. Over 8 eV ε₁ often grazes zero, so the plasmon can be many eV wide, and another zero could have counted. Its energy hasn't been tested against measurement."], "structure": {"cell": {"a": 5.266, "c": 26.661}, "sites": [["La", "6c", 0, 0, 0.1383], ["Y", "3a", 0, 0, 0], ["Rh", "3b", 0, 0, 0.5], ["Rh", "6c", 0, 0, 0.3324], ["Rh", "18h", 0.1659, 0.8341, 0.4131]], "relaxed_in": "r²SCAN", "starting_structure": "a calculated one from the Alexandria database"}, "values": {"unscreened_plasma_energy_of_free_electrons_eV": 3.73, "least_unscreened_plasma_energy_over_polarisations_eV": 3.13, "polarisation_of_plasmon_and_onset": "across c", "lowest_plasmon_eV": 10.28, "interband_onset_eV": null, "reflectance_percent": {"450 nm": 58, "550 nm": 63, "633 nm": 64, "650 nm": 64}, "permittivity_at_633_nm": {"ε1": -8.0, "ε2": 29}, "interband_ε2": {"0.5 eV": 84, "0.75 eV": 61, "1 eV": 48, "1.25 eV": 45, "1.5 eV": 44, "2 eV": 28, "3 eV": 17, "5 eV": 8.0}, "plasmonic_quality_−ε1/ε2_at_633_nm": 0.28, "colour_CIELAB": {"L*": 83, "a*": 1, "b*": 4, "C*": 4}, "sunlight_absorbed_by_an_opaque_piece_percent": 35, "daylight_through_a_10_nm_film_percent": 18, "width_of_hyperbolic_range_eV": 0.0, "absorption_of_a_small_sphere_in_water_um2_per_um3": {"400 to 700 nm": 12, "700 to 1350 nm": 3.4}, "mean_interband_ε2_from_800_to_2500_nm": 54}, "ground_state": {"method": "r²SCAN", "program": "dft", "energy_above_hull_meV_per_atom": 32, "magnetic_order": "none"}, "notes_on_the_results": {"notes": ["The free electrons' plasma energy is 3.73 eV (4.0 across c and 3.1 along c). The plasmon is given for light polarised across c, where the crystal conducts best. With the transitions between bands, the lowest plasmon lies at 10.28 eV, where that polarisation's ε₁ rises through zero and ε₂, with the free electrons' part, is 0.81.", "For light polarised across c, the ε₂ of the transitions between bands is already over 1 at 0.3 eV, the lowest energy that is looked at, so no onset is given. A clear window, in which it stays under 1 just above the plasmon, is looked for only where the plasmon lies under 5 eV.", "At 633 nm, depending on the polarisation, it reflects 62% across c and 70% along c, a contrast of 8 points.", "The absorption of a small sphere of it in water has no strong, clear peak between 0.5 and 5 eV, but rises to 67 μm² per μm³ by 5 eV. The sphere's plasmon needs ε₁ near −3.5 and a small ε₂.", "From 0.84 eV to 1.38 eV, ε₁ is negative for one polarisation and positive for another. But to count as hyperbolic it has to be larger in size than ε₂ in both, and no such range is 0.05 eV wide. Within that stretch it comes nearest at 1.02 eV, where ε is −12 + 48i across c and 12 + 50i along c."]}, "run_times": {"this_property": ["r²SCAN single point with independent-particle optics (12 atoms, 256 k-points, 232 bands, k·p interpolation between the k-points): 2.5 min on 4 vCPUs (AMD EPYC)."]}}